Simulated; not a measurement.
{"subject": "A step of wet etching: the Si–O bond of Si(OH)₃–OSiF₃, attacked in water by OH⁻, with 3 further water molecules", "context": "The cluster is a free molecule that stands for one site of SiO₂, with no lattice to hold it. The etchant is met in TMAH, KOH and ammonia baths. Clusters and etchants are crossed systematically, so this needn't be a workable etch, and one step's rate isn't a film's etch rate.", "cluster_smiles": "O[Si:1](O)(O)[O:2][Si](F)(F)F", "etchant_smiles": "[OH-:3]", "numbered_atoms": "1 is the centre, 2 leaves it, and 3 or an atom like it attacks. Protons on N, O, S and halogens are free to move, so the names are of the starting forms.", "total_charge": -1, "method": {"search": "A learned potential (OrbMol-v2), with a correction for the solvent that we fitted to DFT, searched at random for the complexes, intermediates and saddles, with protons passing directly or by way of the other molecules. It kept only paths on which the named etchant breaks the named bond, though a water may bind the centre too, and which leave the cluster's other bonds whole. So an attack by another of the molecules, on another bond or on a capping group may be faster. Most of that search ran on a quicker network that we taught to copy the potential, which then refined the lowest. All structures are closed shells, so no path by way of radicals, or of the solid's own electrons and holes, was searched.", "structures_and_vibrations": "B3LYP-D4 in PySCF, in a C-PCM continuum of water with SMD's radii (but at least 2 Å for metals), then converged the lowest candidates, followed each saddle downhill to both its ends by relaxations in short steps, and gave the vibrations, by differences of its forces. Its basis is def2-SVP on H to F, and def2-TZVP on heavier atoms without the main groups' f functions, with diffuse functions on N, chalcogens and halogens. Every structure, vibration and energy here is from DFT or beyond. ", "energies": "Final energies are single points by PySCF, in the def2-TZVPD basis with density fitting, in SMD's continuum of water at 25 °C, with SMD18's radii for Br and I and at least 2 Å for each metal. Elements past Kr have def2's scalar-relativistic core potentials, and there is no other relativity, no spin–orbit coupling and no counterpoise correction. The second continuum is C-PCM, with 1.2 times the van der Waals radii (1.32 Å for H, and at least 2.4 Å for metals) and no surface tensions. The values in a vacuum are on the same structures. There most ions with two or more negative charges don't bind their last electrons, which only the basis holds in. CCSD(T) is a composite estimate of its basis limit in a vacuum, with ωB97M-V's solvation energy added: Hartree–Fock in quadruple zeta, MP2's correlation extrapolated from triple and quadruple zeta (both by PySCF), and Psi4's DLPNO-CCSD(T) less its local MP2 in triple zeta, with its normal cut-offs, but for a tight one on pairs and looser ones on triples. The bases are jun-cc-pV(n+d)Z for H, B to F and Al to Cl, cc-pwCVnZ for the d block, and aug-cc-pwCVnZ less its highest diffuse shell for the heavier p block, with core potentials from Cu on. The d block's outer cores and the heavier p block's d shells are correlated, and other cores are frozen. On 14 small reactions of ours, the local approximation was 0.014 eV (0.6% of their mean size) from canonical CCSD(T) on average, and at most 0.04 eV (3%), and bound every complex a little too weakly.", "charges_and_bond_orders": "Charges, Wiberg's bond orders (both in intrinsic atomic orbitals) and frontier levels are ωB97M-V's in SMD. Atoms are numbered by their lines in that point's own structure, and angles are in degrees.", "free_energies": "A free energy adds to each method's energy the zero-point and thermal terms of a rigid rotor and harmonic oscillator, with Grimme's free-rotor entropy for soft modes, at 1 mol/L. Each state is the lowest arrangement that was found for it, with no symmetry number or entropy of conformers, so values are for one bond. Changes of conformer and of hydrogen bonds, the moves of protons away from an intermediate's centre or within the reactants' and products' complexes, and a metal's uptake of water are all taken to be fast.", "barriers_and_rates": "The barrier is the largest rise in free energy along the path, from the separate reactants, their complex, or any intermediate that is reached before that rise's top. B3LYP-D4, with estimated thermal terms, judges which minima off the path are so reached. But where such a minimum seemed deep enough to raise the barrier, and its way in lay within about 30 kJ/mol of that top, ωB97M-V at 25 °C settles it for all methods. Every method's barrier is along the path that is lowest by ωB97M-V, which needn't be its own lowest. Rates are Eyring's, with no tunnelling or recrossing. The continuum is that of pure water at 25 °C at every temperature, which is a rough stand-in for a hot or concentrated bath, and its own entropy is counted in the energy. Bringing molecules together costs a gas's entropy here, so a barrier from the separate reactants probably grows too fast with temperature, by roughly 15 kJ/mol in 100 K, and these rates give no reliable activation energy."}, "known_errors": "These calculations missed their check against measurements, in every method. On 31 measured rates of molecules in water, ωB97M-V's barriers are 13 kJ/mol (17%) off on average, which is over a hundredfold in rate. It orders 49 of 53 clearly different pairs of molecules' rates rightly, but its differences are about as far off as the measured ones are large. Against 19 etch rates of Si, Ge and their compounds, each taken as one site's barrier, it's 27 kJ/mol (30%) off, and orders only 16 of 21 clear pairs rightly, so it doesn't predict selectivities. Its 22 activation energies are 30 kJ/mol (51%) too low on average. No molecule tested an oxidation, fluoride's attack on Si, or any bond of Si or Ge but Si–O, and nothing tested HfO₂, ZrO₂, a low-k film or any III–V compound but AlN. For Si–O bonds, ωB97M-V's barriers are 13 kJ/mol (19%) too high on average for four methylsiloxanes with H₃O⁺ and OH⁻, but 30 (30%) too low against six etch rates of silica. Water's own path also runs in such a bath, so a barrier above water's doesn't mean that this etchant slows the step. In our own tests, three new searches in place of the one, with an earlier and less thorough way of following them up, moved 102 barriers by 4 kJ/mol (6%) on average, 13 of them by over 10, and by at most 26. Converging and vibrating the structures again in a triple-zeta basis on every atom moved 21 smaller cases' barriers by 1.2 kJ/mol (1.4%) on average, and by at most 4. The forces leave out the grid's response. Adding it, on a finer grid, moved 34 structures' free energies by 0.3 kJ/mol on average (0.4% of a typical barrier), and by at most 3.", "separate_reactants": {"about": "The zero of every level is the cluster alone at 1 mol/L, and the etchant together with its waters at 1 mol/L, each in the continuum.", "cluster": {"centre": "Si2", "centre's_charge": 1.99, "centre's_neighbours": [{"atoms": "Si2–O5", "group": "O(Si), which leaves", "length_ang": 1.644, "bond_order": 0.64, "charge": -1.03, "hydrogen_bonds_accepted": 0}, {"atoms": "Si2–O1", "group": "OH", "length_ang": 1.629, "bond_order": 0.77, "charge": -0.91, "hydrogen_bonds_accepted": 0, "angle_from_the_leaving_atom": 103}, {"atoms": "Si2–O3", "group": "OH", "length_ang": 1.623, "bond_order": 0.77, "charge": -0.91, "hydrogen_bonds_accepted": 0, "angle_from_the_leaving_atom": 111}, {"atoms": "Si2–O4", "group": "OH", "length_ang": 1.623, "bond_order": 0.77, "charge": -0.91, "hydrogen_bonds_accepted": 0, "angle_from_the_leaving_atom": 111}], "highest_filled_eV": -11.769, "lowest_empty_eV": 0.443, "imaginary_modes_counted_as_real_per_cm": ["36i"]}, "etchant_with_its_waters": {"molecules": "OH⁻ + 3 H₂O", "highest_filled_eV": -9.85}}, "mechanism": "associative: the centre takes a new group, and the bond breaks afterwards", "lowest_path_found": [{"point": "the reactants' complex", "molecules": "Si₂H₂O₄F₃⁻ + 4 H₂O", "free_energy_at_25_C_kJ_per_mol": {"ωB97M-V": -25.9, "PBE0-D3(BJ)": -28.0, "r²SCAN-D4": -31.1, "LC-ωPBE-D3(BJ)": -21.2, "ωB97M-V in C-PCM": -27.9}, "energy_without_thermal_terms_by_ωB97M-V_kJ_per_mol": -105.7, "centre": "Si2", "centre's_charge": 1.88, "centre's_neighbours": [{"atoms": "Si2–O5", "group": "O(Si), which leaves", "length_ang": 1.7, "bond_order": 0.56, "charge": -1.03, "hydrogen_bonds_accepted": 0}, {"atoms": "Si2–O1", "group": "O", "length_ang": 1.583, "bond_order": 0.96, "charge": -1.09, "hydrogen_bonds_accepted": 2, "angle_from_the_leaving_atom": 108}, {"atoms": "Si2–O3", "group": "OH", "length_ang": 1.638, "bond_order": 0.75, "charge": -0.94, "hydrogen_bonds_accepted": 0, "angle_from_the_leaving_atom": 106}, {"atoms": "Si2–O4", "group": "OH", "length_ang": 1.641, "bond_order": 0.75, "charge": -0.94, "hydrogen_bonds_accepted": 0, "angle_from_the_leaving_atom": 105}]}, {"point": "saddle 1", "what": "Between the two ends of its descents, Si2–O12 forms, H15 moves from O11 to O3 and H18 moves from O12 to O11.", "unstable_mode_per_cm": "165i", "that_mode_mostly_changes": ["Si2–O12", "O11–H18"], "free_energy_at_25_C_kJ_per_mol": {"ωB97M-V": 26.4, "PBE0-D3(BJ)": 28.3, "r²SCAN-D4": 19.8, "LC-ωPBE-D3(BJ)": 33.0, "ωB97M-V in C-PCM": 18.7}, "energy_without_thermal_terms_by_ωB97M-V_kJ_per_mol": -54.7, "centre": "Si2", "centre's_charge": 1.88, "centre's_neighbours": [{"atoms": "Si2–O5", "group": "O(Si), which leaves", "length_ang": 1.73, "bond_order": 0.54, "charge": -1.03, "hydrogen_bonds_accepted": 0}, {"atoms": "Si2–O1", "group": "OH", "length_ang": 1.642, "bond_order": 0.76, "charge": -0.94, "hydrogen_bonds_accepted": 0, "angle_from_the_leaving_atom": 95}, {"atoms": "Si2–O3", "group": "OH", "length_ang": 1.645, "bond_order": 0.75, "charge": -0.95, "hydrogen_bonds_accepted": 0, "angle_from_the_leaving_atom": 95}, {"atoms": "Si2–O4", "group": "OH", "length_ang": 1.659, "bond_order": 0.72, "charge": -0.92, "hydrogen_bonds_accepted": 0, "angle_from_the_leaving_atom": 93}, {"atoms": "Si2–O12", "group": "OH₂", "length_ang": 2.166, "bond_order": 0.28, "charge": -0.77, "hydrogen_bonds_accepted": 0, "angle_from_the_leaving_atom": 176}], "other_changing_bonds": [{"atoms": "O11–H18", "length_ang": 1.424, "bond_order": 0.27}, {"atoms": "O12–H18", "length_ang": 1.066, "bond_order": 0.59}]}, {"point": "intermediate 1", "what": "an adduct", "molecules": "Si₂H₄O₅F₃⁻ + 3 H₂O", "free_energy_at_25_C_kJ_per_mol": {"ωB97M-V": -23.4, "PBE0-D3(BJ)": -14.2, "r²SCAN-D4": -19.4, "LC-ωPBE-D3(BJ)": -14.5, "ωB97M-V in C-PCM": -28.2}, "energy_without_thermal_terms_by_ωB97M-V_kJ_per_mol": -109.3, "centre": "Si2", "centre's_charge": 1.87, "centre's_neighbours": [{"atoms": "Si2–O5", "group": "O(Si), which leaves", "length_ang": 1.861, "bond_order": 0.44, "charge": -1.05, "hydrogen_bonds_accepted": 0}, {"atoms": "Si2–O1", "group": "OH", "length_ang": 1.682, "bond_order": 0.69, "charge": -0.93, "hydrogen_bonds_accepted": 0, "angle_from_the_leaving_atom": 89}, {"atoms": "Si2–O3", "group": "OH", "length_ang": 1.749, "bond_order": 0.56, "charge": -0.9, "hydrogen_bonds_accepted": 1, "angle_from_the_leaving_atom": 180}, {"atoms": "Si2–O4", "group": "OH", "length_ang": 1.693, "bond_order": 0.66, "charge": -0.9, "hydrogen_bonds_accepted": 1, "angle_from_the_leaving_atom": 88}, {"atoms": "Si2–O10", "group": "OH", "length_ang": 1.669, "bond_order": 0.7, "charge": -0.92, "hydrogen_bonds_accepted": 0, "angle_from_the_leaving_atom": 87}], "imaginary_modes_counted_as_real_per_cm": ["14i"]}, {"point": "saddle 2", "what": "Between the two ends of its descents, Si2–O5 breaks.", "unstable_mode_per_cm": "173i", "that_mode_mostly_changes": ["Si2–O5"], "free_energy_at_25_C_kJ_per_mol": {"ωB97M-V": -13.6, "PBE0-D3(BJ)": -3.2, "r²SCAN-D4": -8.1, "LC-ωPBE-D3(BJ)": -3.3, "ωB97M-V in C-PCM": -16.1}, "energy_without_thermal_terms_by_ωB97M-V_kJ_per_mol": -96.0, "centre": "Si2", "centre's_charge": 1.9, "centre's_neighbours": [{"atoms": "Si2–O5", "group": "O(Si), which leaves", "length_ang": 2.268, "bond_order": 0.22, "charge": -1.06, "hydrogen_bonds_accepted": 1}, {"atoms": "Si2–O1", "group": "OH", "length_ang": 1.657, "bond_order": 0.72, "charge": -0.9, "hydrogen_bonds_accepted": 0, "angle_from_the_leaving_atom": 81}, {"atoms": "Si2–O3", "group": "OH", "length_ang": 1.675, "bond_order": 0.68, "charge": -0.94, "hydrogen_bonds_accepted": 0, "angle_from_the_leaving_atom": 175}, {"atoms": "Si2–O4", "group": "OH", "length_ang": 1.662, "bond_order": 0.7, "charge": -0.88, "hydrogen_bonds_accepted": 1, "angle_from_the_leaving_atom": 80}, {"atoms": "Si2–O10", "group": "OH", "length_ang": 1.658, "bond_order": 0.71, "charge": -0.89, "hydrogen_bonds_accepted": 1, "angle_from_the_leaving_atom": 81}]}, {"point": "the products' complex", "molecules": "SiH₄O₄ + SiOF₃⁻ + 3 H₂O", "free_energy_at_25_C_kJ_per_mol": {"ωB97M-V": -46.3, "PBE0-D3(BJ)": -46.4, "r²SCAN-D4": -49.2, "LC-ωPBE-D3(BJ)": -40.5, "ωB97M-V in C-PCM": -49.9}, "energy_without_thermal_terms_by_ωB97M-V_kJ_per_mol": -126.2, "centre": "Si2", "centre's_charge": 1.93, "centre's_neighbours": [{"atoms": "Si2–O5", "group": "O(Si), which leaves", "length_ang": 3.466, "bond_order": 0, "charge": -1.09, "hydrogen_bonds_accepted": 2}, {"atoms": "Si2–O1", "group": "OH", "length_ang": 1.642, "bond_order": 0.73, "charge": -0.92, "hydrogen_bonds_accepted": 0}, {"atoms": "Si2–O3", "group": "OH", "length_ang": 1.632, "bond_order": 0.76, "charge": -0.95, "hydrogen_bonds_accepted": 0}, {"atoms": "Si2–O4", "group": "OH", "length_ang": 1.641, "bond_order": 0.74, "charge": -0.95, "hydrogen_bonds_accepted": 0}, {"atoms": "Si2–O10", "group": "OH", "length_ang": 1.633, "bond_order": 0.76, "charge": -0.95, "hydrogen_bonds_accepted": 0}]}], "barrier": {"at_25_C_kJ_per_mol": {"ωB97M-V": 52.3, "PBE0-D3(BJ)": 56.3, "r²SCAN-D4": 50.9, "LC-ωPBE-D3(BJ)": 54.3, "ωB97M-V in C-PCM": 46.6}, "range_over_the_methods_kJ_per_mol": 9.7, "that_range_as_percent_of_ωB97M-V's_barrier": 19, "by_ωB97M-V_it_runs": "from the reactants' complex to saddle 1", "its_parts_by_ωB97M-V_kJ_per_mol": {"energy_in_a_vacuum": 49.7, "the_continuum": 1.3, "zero_point_energy": -4.0, "thermal_enthalpy": -4.5, "minus_T_times_entropy": 9.9}, "the_same_rise_by_the_structures'_B3LYP-D4_kJ_per_mol": 67.3}, "rates": [{"celsius": 25, "barrier_by_ωB97M-V_kJ_per_mol": 52.3, "log10_of_the_rate_per_second_with_1_mol_per_L_of_etchant": {"ωB97M-V": 3.6, "PBE0-D3(BJ)": 2.9, "r²SCAN-D4": 3.9, "LC-ωPBE-D3(BJ)": 3.3, "ωB97M-V in C-PCM": 4.6}, "log10_of_the_dilute_rate_constant_from_the_separate_reactants_by_ωB97M-V_L_per_mol_s": 8.2}, {"celsius": 80, "barrier_by_ωB97M-V_kJ_per_mol": 53.8, "log10_of_the_rate_per_second_with_1_mol_per_L_of_etchant": {"ωB97M-V": 4.9, "PBE0-D3(BJ)": 4.3, "r²SCAN-D4": 5.1, "LC-ωPBE-D3(BJ)": 4.6, "ωB97M-V in C-PCM": 5.8}}], "another_path": {"mechanism": "associative: the centre takes a new group, and the bond breaks afterwards", "points": ["the reactants' complex", {"point": "saddle 3", "what": "Between the two ends of its descents, Si2–O12 forms and H14 moves from O13 to O1.", "unstable_mode_per_cm": "126i", "that_mode_mostly_changes": ["Si2–O12", "O13–H14"], "free_energy_at_25_C_kJ_per_mol": {"ωB97M-V": 35.8, "PBE0-D3(BJ)": 39.5, "r²SCAN-D4": 29.6, "LC-ωPBE-D3(BJ)": 44.1, "ωB97M-V in C-PCM": 29.1}, "energy_without_thermal_terms_by_ωB97M-V_kJ_per_mol": -36.8, "centre": "Si2", "centre's_charge": 1.9, "centre's_neighbours": [{"atoms": "Si2–O5", "group": "O(Si), which leaves", "length_ang": 1.719, "bond_order": 0.56, "charge": -1.03, "hydrogen_bonds_accepted": 0}, {"atoms": "Si2–O1", "group": "OH", "length_ang": 1.603, "bond_order": 0.86, "charge": -0.98, "hydrogen_bonds_accepted": 0, "angle_from_the_leaving_atom": 100}, {"atoms": "Si2–O3", "group": "OH", "length_ang": 1.653, "bond_order": 0.72, "charge": -0.92, "hydrogen_bonds_accepted": 0, "angle_from_the_leaving_atom": 99}, {"atoms": "Si2–O4", "group": "OH", "length_ang": 1.652, "bond_order": 0.72, "charge": -0.92, "hydrogen_bonds_accepted": 0, "angle_from_the_leaving_atom": 99}, {"atoms": "Si2–O12", "group": "OH₂", "length_ang": 2.434, "bond_order": 0.17, "charge": -0.77, "hydrogen_bonds_accepted": 0, "angle_from_the_leaving_atom": 173}], "other_changing_bonds": [{"atoms": "O1–H14", "length_ang": 1.085, "bond_order": 0.55}, {"atoms": "O13–H14", "length_ang": 1.378, "bond_order": 0.3}]}, {"point": "intermediate 2", "what": "an adduct", "molecules": "Si₂H₅O₅F₃ + OH⁻ + 2 H₂O", "free_energy_at_25_C_kJ_per_mol": {"ωB97M-V": 33.7, "PBE0-D3(BJ)": 36.5, "r²SCAN-D4": 26.0, "LC-ωPBE-D3(BJ)": 39.6, "ωB97M-V in C-PCM": 26.4}, "energy_without_thermal_terms_by_ωB97M-V_kJ_per_mol": -54.2, "centre": "Si2", "centre's_charge": 1.87, "centre's_neighbours": [{"atoms": "Si2–O5", "group": "O(Si), which leaves", "length_ang": 1.791, "bond_order": 0.5, "charge": -1.04, "hydrogen_bonds_accepted": 0}, {"atoms": "Si2–O1", "group": "OH", "length_ang": 1.646, "bond_order": 0.76, "charge": -0.95, "hydrogen_bonds_accepted": 0, "angle_from_the_leaving_atom": 92}, {"atoms": "Si2–O3", "group": "OH", "length_ang": 1.67, "bond_order": 0.7, "charge": -0.93, "hydrogen_bonds_accepted": 0, "angle_from_the_leaving_atom": 93}, {"atoms": "Si2–O4", "group": "OH", "length_ang": 1.669, "bond_order": 0.7, "charge": -0.93, "hydrogen_bonds_accepted": 0, "angle_from_the_leaving_atom": 93}, {"atoms": "Si2–O12", "group": "OH₂", "length_ang": 1.903, "bond_order": 0.39, "charge": -0.72, "hydrogen_bonds_accepted": 0, "angle_from_the_leaving_atom": 175}]}, {"point": "saddle 4", "what": "Between the two ends of its descents, H18 moves from O12 to O11 and H19 moves from O11 to O13.", "unstable_mode_per_cm": "945i", "that_mode_mostly_changes": ["O13–H19", "O11–H19"], "free_energy_at_25_C_kJ_per_mol": {"ωB97M-V": 30.1, "PBE0-D3(BJ)": 30.3, "r²SCAN-D4": 17.6, "LC-ωPBE-D3(BJ)": 33.8, "ωB97M-V in C-PCM": 23.1}, "energy_without_thermal_terms_by_ωB97M-V_kJ_per_mol": -47.8, "note": "By ωB97M-V, with the thermal terms, it lies under a neighbouring minimum, and so is no barrier from that side.", "centre": "Si2", "centre's_charge": 1.87, "centre's_neighbours": [{"atoms": "Si2–O5", "group": "O(Si), which leaves", "length_ang": 1.798, "bond_order": 0.49, "charge": -1.04, "hydrogen_bonds_accepted": 0}, {"atoms": "Si2–O1", "group": "OH", "length_ang": 1.657, "bond_order": 0.73, "charge": -0.94, "hydrogen_bonds_accepted": 0, "angle_from_the_leaving_atom": 90}, {"atoms": "Si2–O3", "group": "OH", "length_ang": 1.671, "bond_order": 0.7, "charge": -0.93, "hydrogen_bonds_accepted": 0, "angle_from_the_leaving_atom": 92}, {"atoms": "Si2–O4", "group": "OH", "length_ang": 1.67, "bond_order": 0.7, "charge": -0.93, "hydrogen_bonds_accepted": 0, "angle_from_the_leaving_atom": 92}, {"atoms": "Si2–O12", "group": "OH₂", "length_ang": 1.867, "bond_order": 0.42, "charge": -0.74, "hydrogen_bonds_accepted": 0, "angle_from_the_leaving_atom": 176}], "other_changing_bonds": [{"atoms": "O11–H18", "length_ang": 1.456, "bond_order": 0.24}, {"atoms": "O11–H19", "length_ang": 1.198, "bond_order": 0.45}, {"atoms": "O12–H18", "length_ang": 1.059, "bond_order": 0.6}, {"atoms": "O13–H19", "length_ang": 1.231, "bond_order": 0.42}]}, "intermediate 1", "saddle 2", "the products' complex"], "barrier_at_25_C_kJ_per_mol": {"ωB97M-V": 61.7, "PBE0-D3(BJ)": 67.5, "r²SCAN-D4": 60.7, "LC-ωPBE-D3(BJ)": 65.3, "ωB97M-V in C-PCM": 57.0}}, "net_reaction": {"about": "That bond's reaction with the neutral reagent, between separate molecules in the continuum with no explicit water, each at 1 mol/L but for water, which is pure. Against eight measured equilibria, ωB97M-V's net reactions are 28 kJ/mol (109%) too favourable for the four in which HF replaces a borate's OH, and 6 (47%) off on average for the rest.", "smiles": "O + O[Si](O)(O)O[Si](F)(F)F >> O[Si](F)(F)F + O[Si](O)(O)O", "free_energy_at_25_C_kJ_per_mol": {"ωB97M-V": -0.7, "PBE0-D3(BJ)": -0.2, "r²SCAN-D4": -0.9, "LC-ωPBE-D3(BJ)": 1.0, "CCSD(T)": 1.4, "ωB97M-V in C-PCM": 0.6}, "energy_without_thermal_terms_by_ωB97M-V_kJ_per_mol": 16.5}, "other_saddles_or_held_points": {"about": "These are the structures' own B3LYP-D4 energies, with no thermal terms, above the reactants' complex. None is on the paths above.", "list": [{"between": ["the reactants' complex", "a side reaction's product"], "is_a_saddle": true, "energy_kJ_per_mol": 73.8, "changing_bonds_ang": ["O–Si 3.07", "Si–O 2.26"]}, {"between": ["intermediate 2", "an adduct"], "is_a_saddle": true, "energy_kJ_per_mol": 74.2, "changing_bonds_ang": ["O–H 1.23", "O–H 1.19"]}, {"between": ["intermediate 2", "a side reaction's product"], "is_a_saddle": true, "energy_kJ_per_mol": 74.7, "changing_bonds_ang": ["O–Si 2.83", "O–H 1.23", "O–H 1.19"]}, {"between": ["intermediate 1", "an adduct"], "is_a_saddle": true, "energy_kJ_per_mol": 85.0, "changing_bonds_ang": ["O–H 1.21", "O–H 1.59", "O–H 1.22"]}, {"between": ["intermediate 1", "a side reaction's product"], "is_a_saddle": true, "energy_kJ_per_mol": 86.5, "changing_bonds_ang": ["O–H 1.02", "Si–O 2.85", "O–H 1.21", "O–H 1.58", "O–H 1.22"]}]}, "starts_in_the_search": 8770, "series": ["Si(OH)₃ bound to another Si through O, in which what changes is the group that leaves", "Si(OH)₃–OSiF₃ with each etchant"], "structures_ang": {"the separate cluster": ["O -0.281 1.280 1.276", "Si -0.908 -0.029 0.536", "O -2.305 0.234 -0.246", "O -1.263 -1.268 1.523", "O 0.275 -0.456 -0.522", "Si 1.671 -0.263 -1.237", "F 1.926 1.240 -1.670", "F 1.758 -1.148 -2.545", "F 2.882 -0.685 -0.307", "H -0.795 1.749 1.951", "H -2.367 0.950 -0.896", "H -0.592 -1.604 2.136"], "the reactants' complex": ["O -1.084 0.526 -0.241", "Si 0.087 0.196 -1.253", "O 0.736 1.467 -2.057", "O -0.251 -0.894 -2.432", "O 1.369 -0.486 -0.368", "Si 1.743 -1.099 1.031", "F 1.258 -0.226 2.269", "F 3.317 -1.246 1.187", "F 1.144 -2.553 1.263", "O -0.522 2.408 1.496", "O -2.229 -1.579 0.833", "O -1.358 -3.108 -1.258", "O 1.080 3.593 -0.373", "H 0.006 1.988 2.191", "H 0.880 2.286 -1.517", "H -0.645 -1.741 -2.103", "H -0.766 1.656 0.866", "H -1.797 -0.740 0.474", "H -1.791 -1.752 1.680", "H -0.660 -3.710 -0.958", "H -1.685 -2.661 -0.434", "H 0.655 4.411 -0.671", "H 0.513 3.264 0.373"], "saddle 1": ["O -1.561 0.001 -0.703", "Si -0.325 -1.079 -0.727", "O 0.648 -1.223 0.590", "O 0.150 -1.715 -2.185", "O -1.306 -2.453 -0.346", "Si -1.409 -3.449 0.862", "F -2.616 -4.467 0.648", "F -1.686 -2.763 2.273", "F -0.126 -4.367 1.079", "O -1.253 2.700 -0.595", "O 2.042 0.975 0.895", "O 0.993 0.541 -1.301", "O 0.688 3.168 1.246", "H -1.385 0.973 -0.718", "H 1.262 -0.459 0.815", "H 0.763 -1.139 -2.664", "H -0.545 2.915 0.069", "H 1.525 0.834 -0.424", "H 3.009 0.990 0.899", "H -1.010 3.188 -1.397", "H 0.552 1.337 -1.636", "H 1.263 2.333 1.173", "H 0.328 3.157 2.145"], "intermediate 1": ["O -2.255 -1.589 -0.239", "Si -1.027 -0.440 -0.313", "O -0.929 -0.361 1.432", "O -1.480 1.188 -0.418", "O -1.121 -0.524 -2.169", "Si -0.008 -0.885 -3.210", "F 0.596 -2.362 -3.116", "F 1.259 0.089 -3.266", "F -0.595 -0.815 -4.700", "O 0.577 -0.872 -0.467", "O 0.960 0.990 2.709", "O 0.165 3.031 0.887", "O 2.376 -1.119 1.669", "H -2.572 -1.853 -1.114", "H -1.784 -0.214 1.858", "H -1.631 1.473 -1.330", "H 0.195 0.496 2.291", "H 0.755 1.048 3.654", "H 2.045 -0.331 2.162", "H -0.434 2.416 0.406", "H 0.532 2.468 1.599", "H 1.128 -0.973 0.339", "H 3.248 -0.861 1.334"], "saddle 2": ["O -1.674 0.773 -1.845", "Si -0.174 0.461 -1.214", "O 0.859 0.713 -2.509", "O 0.162 -1.141 -0.924", "O -1.405 0.140 0.663", "Si -2.939 0.370 0.793", "F -3.461 1.855 0.475", "F -3.878 -0.573 -0.103", "F -3.486 0.109 2.284", "O 0.500 1.625 -0.245", "O 2.721 0.489 1.214", "O 0.401 -0.485 2.645", "O 2.840 -1.739 -0.491", "H -1.664 1.075 -2.766", "H 0.847 0.041 -3.204", "H -0.358 -1.495 -0.185", "H -0.006 1.738 0.575", "H 2.885 -0.308 0.660", "H 2.096 1.014 0.674", "H 1.236 -0.181 2.232", "H -0.286 -0.273 1.970", "H 1.881 -1.628 -0.684", "H 2.903 -2.582 -0.016"], "the products' complex": ["O -1.364 -3.500 0.540", "Si -0.662 -2.063 0.164", "O 0.666 -2.487 -0.684", "O -1.721 -1.185 -0.729", "O 1.973 -0.228 -1.140", "Si 2.701 0.405 0.078", "F 4.090 1.139 -0.268", "F 1.878 1.545 0.857", "F 3.116 -0.625 1.241", "O -0.244 -1.245 1.514", "O -1.362 1.126 2.038", "O -0.317 0.781 -1.992", "O -1.150 2.667 -0.199", "H -2.091 -3.497 1.179", "H 1.245 -1.705 -0.914", "H -1.325 -0.444 -1.253", "H -0.664 -0.360 1.699", "H -1.294 1.715 1.242", "H -0.864 1.584 2.733", "H -0.333 0.891 -2.954", "H 0.600 0.451 -1.755", "H -2.016 2.995 -0.486", "H -0.863 2.043 -0.911"], "saddle 3": ["O -0.747 -0.136 0.144", "Si 0.467 -1.083 -0.304", "O 1.032 -0.960 -1.852", "O 1.608 -1.486 0.821", "O -0.352 -2.589 -0.424", "Si -1.813 -3.152 -0.260", "F -2.414 -2.974 1.201", "F -1.851 -4.713 -0.558", "F -2.871 -2.496 -1.250", "O 1.263 2.177 2.195", "O 0.411 2.879 -1.567", "O 1.878 0.899 -0.224", "O -0.826 2.274 0.645", "H -0.770 0.926 0.363", "H 0.725 -1.663 -2.444", "H 1.495 -2.370 1.201", "H 0.380 2.268 1.709", "H 1.799 1.293 0.675", "H -0.084 2.512 -2.314", "H 1.097 1.544 2.909", "H 1.468 1.575 -0.810", "H -1.718 2.545 0.900", "H -0.177 2.730 -0.758"], "intermediate 2": ["O -0.836 -0.044 0.179", "Si 0.348 -1.105 -0.250", "O 0.677 -1.384 -1.863", "O 1.348 -1.742 0.925", "O -0.789 -2.486 -0.157", "Si -2.325 -2.536 0.165", "F -2.735 -2.075 1.636", "F -2.863 -4.036 0.056", "F -3.264 -1.707 -0.823", "O 0.778 2.262 -1.862", "O 1.739 1.852 1.703", "O 1.665 0.261 -0.394", "O -0.377 2.500 0.411", "H -0.673 0.957 0.276", "H 0.136 -2.089 -2.244", "H 0.994 -2.547 1.330", "H 1.426 2.968 -2.001", "H 1.807 0.771 0.463", "H 0.857 2.211 1.327", "H 0.264 2.513 -1.013", "H 1.428 0.974 -1.066", "H -1.116 3.070 0.665", "H 1.511 1.413 2.536"], "saddle 4": ["O -0.869 -0.056 0.151", "Si 0.358 -1.098 -0.239", "O 0.710 -1.400 -1.844", "O 1.315 -1.732 0.974", "O -0.781 -2.488 -0.164", "Si -2.318 -2.561 0.143", "F -2.749 -2.097 1.608", "F -2.834 -4.070 0.041", "F -3.263 -1.754 -0.857", "O 0.754 2.274 -1.901", "O 1.717 1.820 1.608", "O 1.635 0.260 -0.348", "O -0.305 2.542 0.503", "H -0.697 0.918 0.281", "H 0.178 -2.115 -2.221", "H 0.950 -2.538 1.365", "H 1.408 2.961 -2.094", "H 1.747 0.841 0.530", "H 0.693 2.254 1.163", "H 0.298 2.565 -1.059", "H 1.427 0.935 -1.052", "H -0.880 3.164 0.970", "H 1.507 1.375 2.442"]}, "run_times": ["search by a learned potential (OrbMol-v2) plus a model of solvation, 3 runs (11 to 23 atoms): 83 to 875 s each on 16 vCPUs (AMD EPYC, Intel Xeon).", "convergence of saddles, with the descents to their ends, by B3LYP-D4 in C-PCM water, in PySCF, 7 runs (23 atoms): 534 to 1,045 s each on 8 vCPUs (AMD EPYC, Intel Xeon).", "relaxation of the lowest candidates by B3LYP-D4 in C-PCM water, in PySCF, 4 runs (23 atoms): 406 to 632 s each on 8 vCPUs (AMD EPYC, Intel Xeon).", "vibrations by B3LYP-D4 in C-PCM water, in PySCF, 9 runs (12 to 23 atoms): 113 to 1,011 s each on 16 vCPUs (AMD EPYC, Intel Xeon).", "def2-TZVPD single points in PySCF, in four functionals in SMD water, and in ωB97M-V also in C-PCM and a vacuum, 15 runs (3 to 23 atoms): 18 to 1,213 s each on 4 vCPUs (AMD EPYC, Intel Xeon).", "relaxation of the lowest candidates by B3LYP-D4 in C-PCM water, in PySCF, 5 runs (3 to 12 atoms): 16 to 435 s each on 4 vCPUs (AMD EPYC).", "vibrations by B3LYP-D4 in C-PCM water, in PySCF, 4 runs (3 to 11 atoms): 7 to 101 s each on 4 vCPUs (AMD EPYC).", "search by a learned potential (OrbMol-v2) plus a model of solvation, 3 runs (3 to 9 atoms): 10 to 208 s each on 4 vCPUs (AMD EPYC)."]}